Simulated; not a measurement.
{"material": "amorphous Al₇₂Ti₁₅Te₁₃ oxide", "family": "optical oxide films and glasses", "design": {"base": "Al", "second": "Te", "second_percent": 13, "third": "Ti", "third_percent": 15, "fourth": null, "fourth_percent": 0}, "nominal_atomic_percent": {"Al": 27.27, "O": 62.12, "Te": 4.92, "Ti": 5.68}, "method": "The learned potential PET-MAD-S 1.6 cooled 6 melts of about 102 atoms (starting temperature 2800 to 3200 K) at 62 to 71 K/ps, with its pressure corrected to DFT's, to 45% of their starting temperature, and then to 300 K in a few ps. r²SCAN+rVV10 then relaxed each glass's atoms and volume at 0 K. Springs kept the hot anions from pairing. So fast a quench leaves more disorder than a real glass has, and the composition may really crystallise or unmix. VASP then calculated the cells in r²SCAN+rVV10 at one k-point, without spin. A learned potential proposes how the ions follow a strain or a field, and directions in which it slides are pinned. That can leave one cell's modulus a fifth too high. The moduli are Voigt's averages, an upper bound. Neighbours are counted within 1.32 times the cation's usual distance to its three nearest anions, and their means are over the cations. The mean bond length averages each kind of bond's median. The formation energy is from the elements' crystals and molecules, with no correction. The electrons' responses are plain r²SCAN's. The spectrum is of independent electrons on a finer mesh, with the empty bands raised by HSE06's shift. Tauc's line is fitted where α is 30,000 to 200,000 per cm, and no gap is given where it ends well below the cells' lowest transitions. The index is at 633 nm, from ε∞ in a finite field, with that spectrum's dispersion.", "check_against_measurements": {"summary": "Against measurements on dense films and bulk glasses of oxides and oxynitrides, this method's mean error, and its root-mean-square error in a change, were: density 1% low and 5% (45 cases); Young's modulus 18% low and 21% (29 cases); index 1% high and 3% (34 cases); dielectric constant κ 3% low and 37% (76 cases); Tauc gap 13% low and 23% (31 cases, and 1 with no value). Over amorphous materials of all sorts, they were 1% high and 2% for 50 bond lengths, and 1% high and 13% for 53 coordination numbers. No formation energy or thermal conductivity was compared.", "properties": {"density": {"bar": "met", "least_change_taken_as_resolved": "12%"}, "Young's modulus": {"bar": "missed, with an error in a change of 21% (23% among films), against a bar of 11% and 64% for predicting no change", "least_change_taken_as_resolved": "26%"}, "refractive index": {"bar": "missed, with an error in a change of 4.1% among films, against a bar of 3.5% and 19% for predicting no change", "least_change_taken_as_resolved": "7%"}, "dielectric constant κ": {"bar": "missed, with an error in a change of 37% (45% among films), against a bar of 15% and 90% for predicting no change", "least_change_taken_as_resolved": "57%"}, "Tauc gap": {"bar": "missed, with an error in a change of 23%, against a bar of 9% and 39% for predicting no change", "least_change_taken_as_resolved": "26%"}, "mean bond length": {"bar": "missed, with an error in a change of 2.7% among films, against a bar of 2% and 22% for predicting no change", "least_change_taken_as_resolved": "4%"}, "mean coordination number": {"bar": "missed, with an error in a change of 13% (15% among films), against a bar of 10% and 69% for predicting no change", "least_change_taken_as_resolved": "17%"}}}, "density_g_per_cm3": {"mean": 3.712, "standard_error": 0.043, "cells": 6}, "youngs_modulus_gpa": {"mean": 127.95, "standard_error": 4.038, "cells": 6}, "refractive_index": {"mean": 1.867, "standard_error": 0.022, "cells": 4}, "static_dielectric_constant": {"mean": 11.686, "standard_error": 0.998, "cells": 4}, "tauc_gap_ev": {"mean": 4.311, "standard_error": 0.128, "cells": 4}, "mean_coordination": {"mean": 4.708, "standard_error": 0.077, "cells": 6}, "mean_bond_length_angstrom": {"mean": 1.853, "standard_error": 0.005, "cells": 6}, "formation_energy_ev_per_atom": {"mean": -2.915, "standard_error": 0.004, "cells": 6}, "neighbours": {"Al": {"O": {"number": 4.673, "median_distance_angstrom": 1.815}}, "O": {"Al": {"number": 2.055, "median_distance_angstrom": 1.815}, "Te": {"number": 0.314, "median_distance_angstrom": 1.947}, "Ti": {"number": 0.503, "median_distance_angstrom": 1.947}}, "Te": {"O": {"number": 4.0, "median_distance_angstrom": 1.947}}, "Ti": {"O": {"number": 5.486, "median_distance_angstrom": 1.947}}}, "spectrum": {"note": "Near and below the gap it includes the defect states that so fast a quench leaves.", "photon_energy_ev": [3.3, 3.8, 4.3, 4.8, 5.3, 5.8, 6.3, 6.8, 7.3], "epsilon_2": [0.0, 0.002, 0.048, 0.271, 1.001, 1.726, 2.307, 2.756, 2.781]}, "notes_on_the_results": {"remarks": ["HSE06's highest filled and lowest empty levels at Γ, which may be a defect's, lie 3.88, 4.54, 3.95, 4.07 eV apart in the cells. It puts the six levels on each side of the gap 1.23 eV further apart, on average, than r²SCAN does.", "Tauc's line is fitted to the cells' mean r²SCAN spectrum of independent electrons, raised by that much, where α is 30,000 to 200,000 cm⁻¹. α first reaches 10,000 cm⁻¹ at 4.10 eV and 100,000 cm⁻¹ at 5.25 eV.", "The cells' own indices are 1.885, 1.899, 1.880, 1.801, and those cells' mean density is 3.703 g/cm³."]}, "run_times": ["melt and quench on the learned potential PET-MAD-S 1.6, 6 runs (100 to 103 atoms): 3,271 to 4,920 s each on 4 vCPUs (AMD EPYC, Intel Xeon).", "r²SCAN+rVV10 relaxation in VASP, 6 runs (100 to 103 atoms): 295 to 1,176 s each on 16 vCPUs (AMD EPYC, Intel Xeon).", "r²SCAN response to a field in VASP, 4 runs (100 to 103 atoms): 677 to 1,210 s each on 16 vCPUs (AMD EPYC, Intel Xeon).", "r²SCAN+rVV10 force constants in VASP, 4 runs (100 to 103 atoms): 484 to 723 s each on 16 vCPUs (AMD EPYC, Intel Xeon).", "r²SCAN+rVV10 elastic constants in VASP, 6 runs (100 to 103 atoms): 772 to 1,123 s each on 16 vCPUs (AMD EPYC, Intel Xeon).", "HSE06 levels in VASP, 4 runs (100 to 103 atoms): 116 to 171 s each on 16 vCPUs (AMD EPYC, Intel Xeon).", "r²SCAN optical spectrum in VASP, 4 runs (100 to 103 atoms): 434 to 626 s each on 16 vCPUs (AMD EPYC, Intel Xeon)."]}